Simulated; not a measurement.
{"formula": "LaFeSi2", "space_group": "Cmcm", "property": "vacancy", "of": {"defect": "La vacancy", "charge": 0}, "method": {"name": "r²SCAN supercell, relaxed in a fixed cell", "program": "dft", "known_error": "In 25 pure metals the vacancy's energy was 0.3 eV from the measured one on average and up to 1.1 eV off; no alloy or metallic compound was checked, and of magnetic compounds only two oxides, whose O vacancies were 0.3 and 0.9 eV too high."}, "notes": ["It is in an antiferromagnetic supercell of 64 atoms that repeats every 10.7 Å.", "In the compound the chemical potential of La is at most its element's, and wherever it is lower, the vacancy costs less by as much.", "The remaining notes are on the crystal's structure and ground state.", "r²SCAN puts the magnetic metals Cr, Fe and Co too low in energy beside many of their compounds, so one that has been made can seem unstable, most of all where that element is among its competing phases.", "r²SCAN can give a metal moments that are too large, or that the real one lacks, and can choose the wrong order."], "caution": "The crystal's structure or ground state is in some doubt; see the notes after the results.", "structure": {"cell": {"a": 4.224, "b": 17.22, "c": 4.091}, "sites": [["La", "4c", 0, 0.1051, 0.25], ["Fe", "4c", 0, 0.7498, 0.25], ["Si", "4c", 0, 0.3158, 0.25], ["Si", "4c", 0, 0.4632, 0.25]], "relaxed_in": "r²SCAN", "starting_structure": "a calculated one from the Materials Project"}, "values": {"formation_energy_with_its_atom_put_in_its_element_eV": 4.51, "the_same_with_no_atom_moved_eV": 4.64, "element_as": "double hcp La (space group P6_3/mmc)", "change_of_net_moment_muB": 0.0}, "ground_state": {"method": "r²SCAN", "program": "dft", "energy_above_hull_meV_per_atom": 3, "magnetic_order": "antiferromagnetic"}, "notes_on_the_results": {"notes": ["Relaxing moves the nearest atoms: 11 Si by between 0.08 Å inwards and 0.05 Å outwards; 4 Fe by 0.03 Å inwards.", "A learned potential (PET-OMat) gave DFT its first guess, and found no other low minimum by pushing the atoms around this vacancy. The potential also relaxed nearby atoms of other elements into the empty site. Only its lowest result was a further starting structure for DFT, with one Si moved in from 3.2 Å away. That gave no clearly lower form. Also relaxed: the same site from a starting structure with another element's atom in the empty site, 0.54 eV higher (its largest move is Si's 4.20 Å and its shortest new contact is Fe–Si at 2.38 Å). That comparison is only on the relaxation's coarser k-points.", "The remaining notes are on the crystal's structure and ground state.", "In its magnetic order, a distortion strains the crystal by up to 0.8%, which is averaged out in the structure that is given."]}, "run_times": {"this_property": ["The learned potential PET-OMat, relaxations of a supercell with a vacancy (63 atoms, 1 defect position): 26 s on 16 vCPUs (AMD EPYC).", "r²SCAN relaxation in a fixed cell, 2 runs (18 k-points, spin-polarised): 2.7 min (64 atoms, 4 steps) and 3.4 min (63 atoms, 5 steps) on 16 vCPUs (AMD EPYC).", "r²SCAN single point, 4 runs (spin-polarised): from 13 s (16 atoms, 72 k-points) to 11 min (63 atoms, 144 k-points) on 16 vCPUs (AMD EPYC), summing to 14 min.", "r²SCAN relaxation in a fixed cell (63 atoms, 18 k-points, spin-polarised, 8 steps): 10 min on 16 vCPUs (Intel Xeon).", "Together these used 8.1 vCPU-hours.", "Its runs, timed or not, include those on the perfect crystal, but not any shared ones behind its element's energy.", "Besides those, the learned potential PET-OMat, relaxations with an atom of another element moved into the empty site: 7 min on 16 vCPUs (AMD EPYC), for 64 vacancies at once."]}}